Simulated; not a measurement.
{"formula": "C30H30N8O6", "space_group": "P-1", "property": "refractive index and optical absorption", "method": {"name": "r²SCAN+rVV10 by independent particles, moved to HSE06's gap, without excitons, local fields, phonons or spin–orbit coupling", "program": "dft", "known_error": "In our tests on three crystals of molecules or rare-gas atoms the refractive index was 6 to 9% too high, partly because their relaxed cells are denser than the measured ones."}, "notes": ["Local fields, which are strong in a molecule or a molecular ion, would lower the index most along its bonds, and can halve the birefringence, though they hardly changed a carbonate's.", "The onsets rest on HSE06's gap, which is too narrow in such crystals, and leave out excitons, which lower a real edge and so take back much of that error, or reverse it. In our two tests, that gap lay 0.3 and 0.4 eV above the measured edge of absorption.", "Coordinates of k are in the reciprocal axes of the conventional cell.", "The remaining notes are on the crystal's structure and ground state.", "In a crystal of molecules, the gap in r²SCAN+rVV10 was typically 35 to 45% narrower than by G₀W₀ in our tests."], "structure": {"cell": {"a": 5.892, "b": 7.071, "c": 16.706, "alpha": 91.16, "beta": 80.55, "gamma": 81.46}, "sites": [["C", "2i", -0.0154, 0.0292, 0.2518], ["C", "2i", 0.0098, 0.5751, 0.2621], ["C", "2i", 0.1001, 0.9645, 0.4656], ["C", "2i", 0.1039, 0.1468, 0.0992], ["C", "2i", 0.1783, 0.9102, 0.7973], ["C", "2i", 0.1644, 0.2221, 0.0165], ["C", "2i", 0.2022, 0.6142, 0.12], ["C", "2i", 0.2089, 0.555, 0.2022], ["C", "2i", 0.2189, 0.0223, 0.2207], ["C", "2i", 0.2223, 0.4577, 0.3595], ["C", "2i", 0.281, 0.0813, 0.1423], ["C", "2i", 0.2957, 0.8325, 0.4943], ["C", "2i", 0.4225, 0.4858, 0.225], ["C", "2i", 0.4286, 0.4351, 0.3044], ["C", "2i", 0.492, 0.2223, 0.5702], ["H", "2i", 0.0746, 0.0158, 0.6879], ["H", "2i", 0.0355, 0.8871, 0.4188], ["H", "2i", 0.1586, 0.3624, 0.7513], ["H", "2i", 0.1847, 0.742, 0.9869], ["H", "2i", 0.1693, 0.0859, 0.4362], ["H", "2i", 0.1997, 0.3996, 0.5951], ["H", "2i", 0.2206, 0.4225, 0.4225], ["H", "2i", 0.2387, 0.7001, 0.5169], ["H", "2i", 0.3617, 0.9081, 0.7748], ["H", "2i", 0.3692, 0.6209, 0.0813], ["H", "2i", 0.3533, 0.8983, 0.546], ["H", "2i", 0.3482, 0.9691, 0.2574], ["H", "2i", 0.4089, 0.6189, 0.6757], ["H", "2i", 0.4194, 0.5276, 0.8198], ["H", "2i", 0.4605, 0.0788, 0.1138], ["O", "2i", 0.3383, 0.3579, 0.5476], ["O", "2i", 0.364, 0.2373, 0.986], ["O", "2i", 0.4622, 0.149, 0.6359], ["N", "2i", 0.0068, 0.6627, 0.0953], ["N", "2i", 0.0172, 0.5284, 0.3385], ["N", "2i", 0.0262, 0.7267, 0.0193], ["N", "2i", 0.1224, 0.8505, 0.8719]], "relaxed_in": "r²SCAN+rVV10", "starting_structure": "a measured one from the Crystallography Open Database"}, "values": {"refractive_index_at_long_wavelengths": 1.82, "electronic_permittivity": 3.3, "refractive_index_at_589_nm": 1.9, "refractive_index_at_589_nm_by_polarisation": {"at 19° from b": 1.53, "at 31° from a": 1.87, "at 29° from c": 2.23}, "birefringence_at_long_wavelengths": 0.556, "birefringence_at_589_nm": 0.695, "abbe_number": 12, "onset_of_direct_absorption_at_1_per_μm_eV": 3.56, "onset_above_band_gap_eV": 0.03, "onset_of_direct_absorption_at_10_per_μm_eV": 3.62, "direct_absorption_at_589_nm_per_μm": 0, "efficiency_of_an_ideal_solar_cell_0.5_μm_thick_by_direct_absorption_percent": 1.0}, "ground_state": {"method": "r²SCAN+rVV10", "program": "dft", "energy_above_hull_meV_per_atom": 223, "magnetic_order": "none"}, "notes_on_the_results": {"notes": ["Every transition is moved up by 0.76 eV, which makes the least direct gap 3.56 eV, as in HSE06. The band gap in HSE06 is 3.53 eV, and without phonons nothing is absorbed between the two.", "The transition across r²SCAN+rVV10's least direct gap, at the zone-boundary point k = (0.5, 0.5, 0.5), is forbidden or nearly so: its Kane energy 2|p|²/m is under 0.01 eV. The first transition at that point whose mean Kane energy is 1 eV or more lies 0.19 eV higher. But absorption is strong just above that gap, so the transition across the least direct gap doesn't describe the edge.", "Some polarisation reaches 1 per μm at 3.56 eV, and at 4.47 eV all of them do, a spread of 0.91 eV. The first polarisation lies at 26° from c and the last at 23° from b, 76° apart.", "Up to 11 eV, the mean ε₂, smoothed by 0.1 eV, has 7 peaks, of which the lowest in energy and the most prominent are 7.2 at 3.8 eV, 1.3 at 4.7 eV, 2.1 at 5.6 eV and 3.4 at 6.1 eV."]}, "run_times": {"this_property": ["HSE06 single point with band energies (74 atoms, 16 k-points, bands at 4 k-points): 28 s on 32 vCPUs (Intel Xeon).", "r²SCAN+rVV10 single point with independent-particle optics (74 atoms, 30 k-points, 283 bands, k·p interpolation between the k-points): 42 s on 16 vCPUs (AMD EPYC).", "r²SCAN+rVV10 single point with independent-particle optics (74 atoms, 30 k-points, 1 k-point for the optics, 101 empty bands): 86 s on 16 vCPUs (Intel Xeon).", "Together these used 49 vCPU-minutes."]}}